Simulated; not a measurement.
{"formula": "Bi4Mn3ScO12", "space_group": "C2", "property": "band gap", "method": {"name": "HSE06, without phonons or spin–orbit coupling, but for the values that name the coupling", "program": "dft", "known_error": "In our tests on 44 magnetic insulators of 3d metals, HSE06 missed the measured gap, mostly an edge of absorption, by 0.7 eV on average, and was usually too wide."}, "notes": ["The least direct gap is taken within one spin.", "HSE06's band edges were sought on its k-mesh, at points where the ground state's bands lie at or near their edges, and where its own levels pointed to a narrower gap. So a place that symmetry doesn't fix is usually taken from those bands, and is only rough.", "That is with the moments along c, and is only an estimate, since a magnet's band edges may be other states in the two methods.", "Coordinates of k are in the reciprocal axes of the conventional cell.", "The remaining notes are on the crystal's structure and ground state.", "r²SCAN+U can choose the wrong magnetic order, or give one to a crystal that really has none."], "caution": "The crystal's structure or ground state is in some doubt; see the notes after the results.", "values": {"band_gap_eV": 2.22, "gap_type": "indirect", "valence_top_at": "Γ", "conduction_bottom_at": "zone-boundary point k = (0.5, 0.5, −0.5)", "least_direct_gap_eV": 2.37, "least_direct_gap_at": "near k = (0, 0.4, 0.5)", "band_gap_with_spin_orbit_eV": 2.21, "sizes_of_the_largest_moments_within_atomic_spheres_μB": {"Mn": 3.36}}, "structure": {"cell": {"a": 9.591, "b": 5.726, "c": 9.854, "beta": 109.06}, "sites": [["Bi", "4c", 0.1295, 0, 0.3695], ["Bi", "4c", 0.1428, 0.5679, 0.8792], ["Mn", "2a", 0, 0.988, 0], ["Mn", "4c", 0.244, 0.5343, 0.2512], ["Sc", "2b", 0, 0.5607, 0.5], ["O", "4c", 0.0857, 0.6152, 0.3303], ["O", "4c", 0.1079, 0.95, 0.8359], ["O", "4c", 0.1409, 0.2045, 0.119], ["O", "4c", 0.1432, 0.7312, 0.0867], ["O", "4c", 0.156, 0.8441, 0.5857], ["O", "4c", 0.1612, 0.3554, 0.6301]], "relaxed_in": "r²SCAN+U (U = 1.7 eV on Mn)", "starting_structure": "a calculated one from the Materials Project"}, "ground_state": {"method": "r²SCAN+U", "program": "dft", "energy_above_hull_meV_per_atom": 29, "band_gap_eV": 0.9, "band_gap_with_spin_orbit_eV": 0.89, "magnetic_order": "ferromagnetic", "kind_of_order_is_decided_in_this_method": false}, "notes_on_the_results": {"notes": ["Both edges belong to the majority spin.", "The gap with spin–orbit coupling is HSE06's, less the 0.01 eV that the coupling takes from the gap in r²SCAN+U on this structure.", "The remaining notes are on the crystal's structure and ground state.", "The magnetic order is undecided, since the lowest states are too close to rank with confidence."]}, "run_times": {"this_property": ["HSE06 single point with band energies (20 atoms, 30 k-points, bands at 6 k-points, spin-polarised): 70 s on 16 vCPUs (AMD EPYC)."]}}